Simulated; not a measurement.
{"formula": "Li3Mn3RhS8", "space_group": "R-3m", "property": "orbital make-up of the electronic states", "method": {"name": "r²SCAN, with Löwdin's projections of the states", "program": "our DFT code", "known_error": "In our tests on 61 crystals, our DFT code and VASP agreed within 0.05 eV on a centre and 1 point on a share nine times in ten, but another choice of orbitals often changes a share by 10 to 60% of itself, and typically moves a centre by 0.1 eV, or by 0.3 for an early metal's d and 0.7 for a metal's p."}, "notes": ["Our DFT code projects the states on free atoms' orbitals, made orthogonal by Löwdin's method, and our own script averages over energy, so counts and shares are approximate.", "A shell's centre is the mean energy of the middle 80% of its filled states, over all its element's atoms, and its marks are the means around their 10% and 90% points. Its count includes its share of the bonds, so a formally empty shell has one too.", "Energies are from the Fermi level, and states are counted down to −12 eV, or −17 for S 3p. A shell may have gaps between its marks, so its centre is a mean and needn't be a level. Weight in a distant band can pull a mark far out, and the centre too.", "Densities of states are of both spins, and are converged to about 5%, except beside narrow peaks and in dips. Those at the Fermi level are averaged over about 0.1 eV, so beside a steep edge they take in its tail.", "The rest of the states lies in shells that aren't named, such as most elements' outer s, or in no orbital, as between the atoms. Most metals' empty p shells aren't projected on, so their neighbours' counts and shares take in part of that weight.", "The remaining notes are on the crystal's structure and ground state.", "Without a U, r²SCAN can turn an insulating sulfide or selenide with moments into a metal, as r²SCAN did GaV₄S₈ in our tests, though most such metals had no gap in HSE06 either.", "r²SCAN can give a metal moments that are too large, or that the real one lacks, and can choose the wrong order."], "caution": "The crystal's structure or ground state is in some doubt; see the notes after the results.", "values": {"filled_shells": {"Mn 3d": {"electrons_per_atom": 5.2, "centre_eV": -3.6, "lower_mark_eV": -5.1, "upper_mark_eV": -1.6}, "Rh 4d": {"electrons_per_atom": 7.8, "centre_eV": -2.74, "lower_mark_eV": -5.2, "upper_mark_eV": -0.8}, "S 3p": {"electrons_per_atom": 4.8, "centre_eV": -3.41, "lower_mark_eV": -5.5, "upper_mark_eV": -1.1}}, "states_at_the_fermi_level_per_eV_per_atom": 0.3, "mean_states_per_eV_per_atom_in_ranges_from_the_fermi_level": {"−1.5 to 0 eV": 0.43, "−0.3 to 0 eV": 0.32, "0 to 0.3 eV": 0.27, "0 to 1.5 eV": 0.25}, "shares_at_the_fermi_level_percent": {"S 3p": 53, "Mn 3d": 35, "Rh 4d": 5, "the rest": 7}, "states_at_the_fermi_level_per_eV_per_atom_of_its_element": {"Mn 3d": 0.53, "Rh 4d": 0.21, "S 3p": 0.3}}, "structure": {"cell": {"a": 6.965, "c": 18.071}, "sites": [["Li", "9d", 0.5, 0, 0.5], ["Mn", "9e", 0.5, 0, 0], ["Rh", "3a", 0, 0, 0], ["S", "6c", 0, 0, 0.2585], ["S", "18h", 0.1643, 0.8357, 0.0732]], "relaxed_in": "r²SCAN", "starting_structure": "a calculated one, made by putting other elements into a structure from the Materials Project or the Crystallography Open Database and relaxing it with the learned potential PET-OMat"}, "ground_state": {"method": "r²SCAN", "program": "our DFT code", "energy_above_hull_meV_per_atom": 33, "magnetic_order": "ferrimagnetic", "kind_of_order_is_decided_in_this_method": false}, "notes_on_the_results": {"notes": ["Within 1.5 eV of the Fermi level the density of states, per eV and atom and averaged over about 0.1 eV, is highest (0.83) at −0.75 eV. It stays above half of that from −0.97 to −0.63 eV. Within 1.5 eV of the Fermi level it is lowest (0.063) at +1.00 eV.", "The remaining notes are on the crystal's structure and ground state.", "The magnetic order is undecided, since most of the net moment is that of Mn spins, alone or in chains or layers, on which the other spins' couplings largely cancel, and no order was obtained that differs only in that these alternate.", "In its magnetic order, a distortion strains the crystal by up to 0.8% and shifts atoms by up to 0.05 Å, which is averaged out in the structure that is given."]}, "run_times": {"this_property": ["Our DFT code, r²SCAN single point with density of states (15 atoms, 7×7×7 k-mesh, 13×13×13 k-mesh for the density of states, spin-polarised): 2.2 min on 16 vCPUs (AMD EPYC)."]}}